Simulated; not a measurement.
{"formula": "Bi2Se", "space_group": "P-3m1", "property": "band gap", "method": {"name": "HSE06, without phonons or spin–orbit coupling, but for the values that name the coupling", "program": "dft", "known_error": "In our tests HSE06 closed several narrow gaps, of up to 0.3 eV, and an optical one of 0.75 eV. A zero can also be false where the real crystal has a lower symmetry."}, "notes": ["The calculation keeps the crystal's symmetry, so it could miss a gap that needs orbitals or charges to order, or atoms to pair."], "caution": "The crystal's structure or ground state is in some doubt; see the notes after the results.", "structure": {"cell": {"a": 4.328, "c": 17.605}, "sites": [["Bi", "2c", 0, 0, 0.3276], ["Bi", "2d", "1/3", "2/3", 0.1028], ["Bi", "2d", "1/3", "2/3", 0.4239], ["Se", "1a", 0, 0, 0], ["Se", "2d", "1/3", "2/3", 0.8134]], "relaxed_in": "r²SCAN+rVV10", "starting_structure": "a guess, made by putting other elements into a structure that a learned potential had relaxed, and scaling its cell"}, "values": {"band_gap_eV": 0.0, "band_gap_with_spin_orbit_eV": 0.0}, "ground_state": {"method": "r²SCAN+rVV10", "program": "dft", "energy_above_hull_meV_per_atom": 7, "band_gap_eV": 0.0, "band_gap_with_spin_orbit_eV": 0.0, "magnetic_order": "none"}, "notes_on_the_results": {"notes": ["The valence and conduction bands overlap, by at least 0.11 eV.", "When HSE06 is made self-consistent with spin–orbit coupling, any gap is still under 0.05 eV.", "The remaining notes are on the crystal's structure and ground state.", "The ground state's bands, in r²SCAN+rVV10, touch or overlap only slightly, and that functional can close a real gap.", "Spin–orbit coupling takes the ground state's density of states at the Fermi level from 0.05 to 0.08 per eV per atom."]}, "run_times": {"this_property": ["HSE06 single point with band energies (9 atoms, 98 k-points, bands at 11 k-points): 70 s on 16 vCPUs (AMD EPYC).", "HSE06+SOC single point with band energies (9 atoms, 98 k-points, bands at 3 k-points): 9.4 min on 32 vCPUs (AMD EPYC).", "Together these used 5.3 vCPU-hours."]}}